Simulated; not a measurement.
{"formula": "AlGeP", "space_group": "P3m1", "property": "Seebeck coefficient against doping and temperature", "of": {"carriers": "electrons"}, "method": {"name": "Boltzmann equation at a constant relaxation time, on r²SCAN's bands with spin–orbit coupling", "program": "The DFT code and BoltzTraP2 26.3.1", "known_error": "In our tests on 18 doped crystals with gaps under 1 eV in r²SCAN, it missed 76 measured coefficients by 24 μV/K in the median, and nine in ten by under 100. Our checks add no k-points between the lines that a note describes, so a value can occasionally be off by several times what they show, above all where many bands cross near an edge, as in a supercell."}, "notes": ["Each mass is that of one parabolic band with as many electrons and the same conductivity or Seebeck coefficient. Those are of the electrons alone, and count the undoped crystal's own among them.", "The values without an axis are for grains of all orientations side by side.", "While one sign of carrier conducts, the coefficient depends on how the relaxation time changes with energy, and not on its length. The second set of values has scattering in proportion to the density of states, which in doped crystals missed measurements by more, nearly always falling short, and sometimes had the wrong sign.", "Doping only moves the Fermi level in the static crystal's bands, which is crude at 10²¹ per cm³. Phonon drag and polarons are left out, and whether the crystal can be so doped or so heated isn't calculated."], "caution": "Some of these results are doubtful; see the notes after them.", "structure": {"cell": {"a": 3.92, "c": 9.641}, "sites": [["Al", "1a", 0, 0, 0], ["Al", "1b", "1/3", "2/3", 0.3268], ["Ge", "1a", 0, 0, 0.7411], ["Ge", "1c", "2/3", "1/3", 0.6521], ["P", "1b", "1/3", "2/3", 0.0816], ["P", "1c", "2/3", "1/3", 0.4067]], "relaxed_in": "r²SCAN", "starting_structure": "a calculated one from the Alexandria database"}, "values": {"net_doping_per_cm3": [1e+18, 1e+19, 1e+20, 1e+21], "seebeck_coefficient_microvolt_per_K": {"300 K": [-521, -324, -146, -45], "600 K": [-616, -419, -228, -85], "900 K": [-569, -476, -284, -121]}, "seebeck_coefficient_with_scattering_by_density_of_states_microvolt_per_K": {"300 K": [-471, -276, -104, -20], "600 K": [-560, -364, -176, -48], "900 K": [-364, -414, -226, -75]}, "seebeck_coefficient_by_axis_microvolt_per_K": {"a": {"300 K": [-524, -327, -149, -48], "600 K": [-621, -424, -234, -90], "900 K": [-530, -482, -291, -126]}, "c": {"300 K": [-516, -320, -140, -37], "600 K": [-607, -409, -218, -74], "900 K": [-651, -465, -271, -109]}}, "conductivity_over_relaxation_time_1e18_per_ohm_m_s": {"300 K": [0.074, 0.74, 7.2, 60], "600 K": [0.069, 0.69, 6.7, 60], "900 K": [0.076, 0.65, 6.4, 59]}, "conductivity_over_relaxation_time_by_axis_1e18_per_ohm_m_s": {"a": {"300 K": [0.069, 0.69, 6.7, 61], "600 K": [0.066, 0.66, 6.5, 61], "900 K": [0.077, 0.64, 6.3, 61]}, "c": {"300 K": [0.086, 0.85, 8.0, 58], "600 K": [0.075, 0.75, 7.2, 56], "900 K": [0.074, 0.67, 6.5, 54]}}, "undoped_seebeck_coefficient_microvolt_per_K": {"600 K": -83, "900 K": -105}, "undoped_seebeck_coefficient_with_scattering_by_density_of_states_microvolt_per_K": {"600 K": 426, "900 K": 239}, "undoped_seebeck_coefficient_by_axis_microvolt_per_K": {"a": {"600 K": 128, "900 K": 41}, "c": {"600 K": -956, "900 K": -719}}, "undoped_conductivity_over_relaxation_time_1e18_per_ohm_m_s": {"600 K": 0.0011, "900 K": 0.038}, "undoped_conductivity_over_relaxation_time_by_axis_1e18_per_ohm_m_s": {"a": {"600 K": 0.0013, "900 K": 0.047}, "c": {"600 K": 0.00063, "900 K": 0.022}}, "undoped_carriers_of_each_sign_per_cm3": {"600 K": 8100000000000000.0, "900 K": 3.2e+17}, "fermi_level_above_the_conduction_band_bottom_eV": {"300 K": [-0.09, -0.03, 0.05, 0.25], "600 K": [-0.24, -0.12, 0.01, 0.24], "900 K": [-0.41, -0.23, -0.04, 0.23]}, "conductivity_mass_in_electron_masses": {"300 K": [0.38, 0.38, 0.39, 0.47], "600 K": [0.41, 0.41, 0.42, 0.47], "900 K": [0.43, 0.43, 0.44, 0.48]}, "seebeck_mass_in_electron_masses": {"300 K": [1.2, 1.2, 1.3, 1.5], "600 K": [1.3, 1.3, 1.3, 1.5], "900 K": [1.4, 1.4, 1.4, 1.5]}, "highest_power_factor_over_relaxation_time_1e10_W_per_m_K2_s": {"300 K": 15, "600 K": 44, "900 K": 86}, "doping_at_that_power_factor_per_cm3": {"300 K": 1e+20, "600 K": 5e+20, "900 K": 1e+21}, "seebeck_coefficient_at_that_power_factor_microvolt_per_K": {"300 K": -133, "600 K": -114, "900 K": -121}, "gap_of_these_bands_eV": 0.92}, "ground_state": {"method": "r²SCAN", "program": "dft", "energy_above_hull_meV_per_atom": 63, "magnetic_order": "none"}, "notes_on_the_results": {"notes": ["The undoped crystal's own electrons and holes change the coefficient by 10 μV/K or more up to 10¹⁸ per cm³ at 900 K, and the second set's often at heavier doping and lower temperature too. Those values hang on the gap, and on giving electrons and holes the same relaxation time. r²SCAN usually makes a gap too narrow. HSE06 gives these bands a gap of 1.20 eV.", "The bands have a gap of 0.92 eV, against a gap of 1.00 eV without spin–orbit coupling.", "Within 0.3 eV of their bottom, the conduction bands have minima at M (3 valleys). Valleys with a barrier of under 15 meV between them count as one. Where two bands cross, the interpolation can make the crossing look like a valley.", "The sums count the calculated bands' states within 1.2 eV of the band edges, with BoltzTraP2's limit on the Fermi function's argument (fd._FD_XMAX) set to 60. For the second set, our script finds the mean squared velocity at each energy in bins of 0.005 meV, on up to eight randomly shifted k-meshes.", "BoltzTraP2 interpolated the bands from 856 k-points that symmetry leaves distinct, and misses further points near the edges by about 1 meV. The crystal's lattice planes lie up to 9.6 Å apart, so each k-point near a band edge was put on a line of 16 across the zone, at right angles to those planes. As a check, the sums were repeated with lines of half as many, and with a Fourier series that is smoother from one line to the next, each time with other random shifts. That changes the given tables of Seebeck coefficients and conductivities by 1% or less, with a coefficient's size taken as at least 86 μV/K and at most 500.", "The undoped values hang on the gap, and the coefficient above all on the assumption that electrons and holes have the same relaxation time. At 600 and 900 K the two sets disagree even in its sign, so the bands alone don't settle it. At 600 K they hold only for a perfect crystal, since a real one's defects can outnumber so few carriers. At 300 K so few carriers cross the gap that they aren't given.", "The highest power factor is sought among the dopings of 10¹⁷ to 10²¹ per cm³ that give the coefficient the carriers' own sign, and leave the Fermi level within 0.5 eV of the gap. At 900 K it is still rising at one of those limits.", "The remaining notes are on the crystal's structure and ground state.", "At its size, the gap in r²SCAN is typically 20 to 40% too narrow, by our tests, and can be under half the real one."]}, "run_times": {"this_property": ["r²SCAN+SOC single point with band energies, 3 runs (6 atoms, 72 k-points): from 7 s (bands at 50 k-points) to 13 s (bands at 164 k-points) on 16 vCPUs (AMD EPYC), summing to 31 s.", "r²SCAN+SOC single point with band energies, 3 runs (6 atoms, 72 k-points, bands at 174 k-points): 54 s to 2.2 min each on 4 vCPUs (Intel Xeon), summing to 4.1 min.", "BoltzTraP2, band interpolation and Boltzmann transport, 3 runs (6 atoms, 12 bands): from 19 s (680 irreducible k-points) to 22 s (856 irreducible k-points) on 4 vCPUs (AMD EPYC), summing to 62 s.", "BoltzTraP2, band interpolation and search for valleys (6 atoms, 12 bands, 340 irreducible k-points): 5 s on 4 vCPUs (AMD EPYC).", "Together these used 29 vCPU-minutes."]}}